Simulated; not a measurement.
{"formula": "NaSr2AcO4", "space_group": "P2/m", "property": "effective masses", "method": {"name": "r²SCAN without spin–orbit coupling or phonons, as the bare bands' conductivity masses, averaged over each edge's carriers at 300 K", "program": "The DFT code and BoltzTraP2 26.3.1", "known_error": "In our tests against HSE06 with spin–orbit coupling, r²SCAN's mean masses were 8% off for the electrons of 12 semiconductors and 13% off for the holes of nine, which were mostly too light."}, "notes": ["A carrier's mass is the harmonic mean over directions.", "The distance to the next band is the least at one k-point, among the states within 0.1 eV of the edge.", "Spin–orbit coupling on its heavy atoms can change the masses markedly.", "Coordinates of k are in the reciprocal axes of the conventional cell.", "The remaining notes are on the crystal's structure and ground state.", "The gap in r²SCAN is typically 20 to 30% too narrow, by our tests."], "structure": {"cell": {"a": 6.176, "b": 3.72, "c": 6.313, "beta": 107.98}, "sites": [["Na", "1a", 0, 0, 0], ["Sr", "1f", 0, 0.5, 0.5], ["Sr", "1g", 0.5, 0, 0.5], ["Ac", "1e", 0.5, 0.5, 0], ["O", "2m", 0.2565, 0, 0.7553], ["O", "2n", 0.2697, 0.5, 0.2616]], "relaxed_in": "r²SCAN", "starting_structure": "a calculated one from the Alexandria database"}, "values": {"electron_mass_mₑ": 0.62, "electron_masses_by_direction_mₑ": {"along [101]": 0.43, "along b": 0.47, "along [10−1]": 2.3}, "electron_density_of_states_mass_mₑ": 0.77, "effective_density_of_conduction_states_at_300_K_per_cm3": 1.7e+19, "conduction_bottom_at": "Γ", "distance_to_the_next_conduction_band_eV": 0.67, "hole_mass_mₑ": 1.2, "hole_masses_by_direction_mₑ": {"along [10−1]": 0.4, "at 2° from [101]": 13, "along b": 24}, "hole_density_of_states_mass_mₑ": 3.9, "effective_density_of_valence_states_at_300_K_per_cm3": 1.9e+20, "valence_top_at": "zone-boundary point k = (0.5, 0.5, −0.5)", "distance_to_the_next_valence_band_eV": 0.21}, "ground_state": {"method": "r²SCAN", "program": "dft", "energy_above_hull_meV_per_atom": 49, "magnetic_order": "none"}, "run_times": {"this_property": ["r²SCAN single point with band energies (8 atoms, 60 k-points, bands at 110 k-points): 24 s on 4 vCPUs (Intel Xeon).", "r²SCAN single point with band energies, 4 runs (8 atoms, 60 k-points): from 10 s (bands at 260 k-points) to 15 s (bands at 320 k-points) on 16 vCPUs (Intel Xeon), summing to 52 s.", "BoltzTraP2, band interpolation and Boltzmann transport (8 atoms, 4 bands, 630 irreducible k-points): 6 s on 4 vCPUs (AMD EPYC).", "Together these used 16 vCPU-minutes."]}}